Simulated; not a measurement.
{"formula": "C6H14Cl2MnN2O4", "space_group": "P2_1", "property": "band gap and magnetic moments under pressure", "method": {"name": "r²SCAN+rVV10, from cells of slightly less and more volume with the shape and atoms relaxed, at 0 K", "program": "dft", "known_error": "In our tests of r²SCAN on nine mostly stiff crystals without moments, the gap's dE/d ln V was on average 1.0 eV from the measured one and its dE/dP 7 meV per GPa, though a soft crystal's error per GPa can be many times that, and those tests say nothing of a magnet's slopes."}, "notes": ["Its molecules, chains or layers are only weakly bound to one another, so the modulus, and any slope per GPa, is rough.", "The remaining notes are on the crystal's structure and ground state.", "Without a U, the gap in r²SCAN+rVV10 of a compound with moments on an open d shell can be several times too narrow.", "r²SCAN+rVV10 can choose the wrong magnetic order, or give one to a crystal that really has none."], "caution": "Some of these results are doubtful; see the notes after them.", "structure": {"cell": {"a": 6.235, "b": 11.425, "c": 8.156, "beta": 99.32}, "sites": [["N", "2a", 0.1287, 0, 0.3651], ["N", "2a", 0.391, 0.8729, 0.0588], ["H", "2a", -0.0133, 0.2209, 0.2044], ["H", "2a", 0.0283, 0.783, 0.5989], ["H", "2a", 0.0881, -0.0039, 0.2396], ["H", "2a", 0.173, 0.1319, 0.0141], ["H", "2a", 0.2583, 0.7858, 0.7583], ["H", "2a", 0.266, 0.9585, 0.4224], ["H", "2a", 0.2674, 0.5636, 0.7504], ["H", "2a", 0.2432, 0.9116, 0.0271], ["H", "2a", 0.266, 0.0708, 0.7111], ["H", "2a", 0.2562, 0.2564, 0.7871], ["H", "2a", 0.3223, 0.2541, 0.1031], ["H", "2a", 0.4155, 0.7124, 0.5496], ["H", "2a", 0.4539, 0.1168, 0.095], ["H", "2a", 0.5225, 0.9067, 0.0166], ["Mn", "2a", 0.2766, 0.549, 0.2881], ["C", "2a", 0.0054, 0.5512, 0.5485], ["C", "2a", 0.1184, 0.734, 0.7028], ["C", "2a", 0.1968, 0.6175, 0.6441], ["C", "2a", 0.3308, 0.1753, 0.0293], ["C", "2a", 0.3847, 0.2028, 0.8581], ["C", "2a", 0.4007, 0.768, 0.13], ["O", "2a", 0.0231, 0.0507, 0.6079], ["O", "2a", 0.2423, 0.7231, 0.1811], ["O", "2a", 0.3518, 0.6336, 0.5363], ["O", "2a", 0.4091, 0.0967, 0.7707], ["Cl", "2a", 0.1228, 0.4618, 0.0219], ["Cl", "2a", 0.421, 0.3721, 0.4465]], "relaxed_in": "r²SCAN+rVV10", "starting_structure": "a measured one from the Crystallography Open Database"}, "values": {"gap_slope_with_pressure_meV_per_GPa": -56.2, "gap_slope_with_log_volume_eV": 0.93, "least_direct_gap_slope_with_log_volume_eV": 0.94, "log_moment_slope_with_log_volume": 0.01, "hydrostatic_bulk_modulus_GPa": 16.5}, "ground_state": {"method": "r²SCAN+rVV10", "program": "dft", "energy_above_hull_meV_per_atom": 132, "band_gap_eV": 3.46, "magnetic_order": "antiferromagnetic", "kind_of_order_is_decided_in_this_method": false}, "notes_on_the_results": {"notes": ["With 2% less and more volume (steps of 0.02 in ln V), and the shape and atoms relaxed, in the same magnetic order, the pressure changes by +0.35 and −0.31 GPa, which is a bulk modulus of 16.5 GPa. Each 1% of volume changes a by 0.17%, b by 0.45% and c by 0.41%, and the angles too.", "The r²SCAN+rVV10 gap changes by −20 meV when squeezed and by +17 meV when stretched, so dE/d ln V is 0.93 eV and dE/dP is −56.2 meV per GPa.", "The gap stays direct, so the least direct gap has nearly the same slope.", "The integral of the spin density's size, which is 0.17 μB per atom, changes by −0.01% when squeezed and by +0.01% when stretched, so d ln m/d ln V is 0.01.", "A slope of under 1 eV in the volume is within the method's error, so even its sign is unsure.", "The remaining notes are on the crystal's structure and ground state.", "The magnetic order is undecided, since the lowest states are too close to rank with confidence.", "The gap depends on the order: in r²SCAN+rVV10 and on the same k-points, another state, with a net moment of 5.0 μB per formula unit, has a gap that is 0.07 eV narrower."]}, "run_times": {"this_property": ["r²SCAN+rVV10 relaxation in a fixed cell, 9 runs (58 atoms, 72 k-points, spin-polarised): from 53 s (1 step) to 15 min (7 steps) on 16 vCPUs, summing to 50 min.", "r²SCAN+rVV10 single point with band energies, 3 runs (58 atoms, 72 k-points, bands at 50 k-points, spin-polarised): 59 s to 2.5 min each on 16 vCPUs, summing to 5.5 min.", "Together these used 15 vCPU-hours."]}}